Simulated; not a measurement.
{"formula": "NbFeNi14", "space_group": "P4/mmm", "property": "plasma frequency and Fermi velocity", "method": {"name": "r²SCAN", "program": "The DFT code and BoltzTraP2 26.3.1", "known_error": "In our tests on 28 metals, its plasma frequencies missed the measured ones by 13% in the median and were mostly too high, most of all in the magnets Fe and FeSn, at 1.7 and 2.6 times the measured."}, "notes": ["BoltzTraP2 interpolated the bands from 280 irreducible k-points. The sums over the Fermi surface are at 300 K, without spin–orbit coupling. The plasma frequency is Drude's, unscreened. All electrons are taken to have one mean free path λ, which isn't calculated. Correlations that make electrons heavier are left out.", "These are the figures of the magnetic order that is given, and can change much with that order.", "The remaining notes are on the crystal's structure and ground state.", "r²SCAN puts the magnetic metals Cr, Fe and Co too low in energy beside many of their compounds, so one that has been made can seem unstable, most of all where that element is among its competing phases.", "r²SCAN can give a metal moments that are too large, or that the real one lacks, and can choose the wrong order."], "values": {"plasma_frequency_eV": 3.19, "rms_fermi_velocity_1e5_m_per_s": 1.91, "resistivity_times_mean_free_path_1e-16_ohm_m2": 13.0, "lowest_plasma_frequency_eV": 2.55, "highest_plasma_frequency_eV": 3.47, "resistivity_times_mean_free_path_along_best_axis_1e-16_ohm_m2": 11.9, "resistivity_times_mean_free_path_along_worst_axis_1e-16_ohm_m2": 15.9, "spin_polarisation_of_current_percent": 44}, "structure": {"cell": {"a": 5.008, "c": 7.028}, "sites": [["Nb", "1a", 0, 0, 0], ["Fe", "1c", 0.5, 0.5, 0], ["Ni", "1b", 0, 0, 0.5], ["Ni", "1d", 0.5, 0.5, 0.5], ["Ni", "2e", 0, 0.5, 0.5], ["Ni", "2f", 0, 0.5, 0], ["Ni", "8r", 0.2534, 0.2534, 0.2557]], "relaxed_in": "r²SCAN", "starting_structure": "a calculated one from the Alexandria database"}, "ground_state": {"method": "r²SCAN", "program": "dft", "energy_above_hull_meV_per_atom": 50, "magnetic_order": "ferromagnetic"}, "notes_on_the_results": {"notes": ["The plasma frequency is 3.47 eV in the ab plane and 2.55 along c, with a root mean square of 3.19.", "The resistivity times λ is 11.9 × 10⁻¹⁶ Ω m² in the ab plane and 15.9 along c, with a harmonic mean of 13.0.", "The mean plasma frequency is 2.70 eV for the majority spin and 1.69 eV for the minority spin, which add in squares. In these sums the two spins have 0.17 and 1.01 states per eV and atom, with root-mean-square velocities of 4.25 and 1.09 × 10⁵ m/s. With one relaxation time, the current's spin polarisation is 44%, in favour of the majority spin."]}, "run_times": {"this_property": ["r²SCAN single point with band energies, 8 runs (16 atoms, 1,210 k-points, spin-polarised): from 31 s (bands at 54 k-points) to 1.9 min (bands at 160 k-points) on 16 vCPUs, summing to 9.0 min.", "BoltzTraP2, band interpolation and Boltzmann transport, 3 runs (16 atoms, 25 bands): from 4 s (54 irreducible k-points) to 9 s (280 irreducible k-points) on 4 vCPUs (AMD EPYC), summing to 19 s.", "Together these used 2.4 vCPU-hours."]}}